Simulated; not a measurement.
{"formula": "Sc2Mn3Ru", "space_group": "C2/m", "property": "magnetic ordering temperature, exchange couplings and magnons", "method": {"name": "r²SCAN linear response, with a classical Monte Carlo", "program": "The DFT code and UppASD 6.0.2"}, "notes": ["The spins are turned slightly, with all the electrons free to relax, and the energy is mapped on E = −Σ J e·e over pairs of unit vectors, so a positive J favours parallel spins.", "The Curie–Weiss temperature is much rougher than an ordering temperature, and can have the wrong sign where couplings compete.", "A coupling's neighbours are the number of such pairs that an atom of its first site has, on average.", "An element's sites are numbered as they come in the structure.", "The remaining notes are on the crystal's structure and ground state.", "r²SCAN can give a metal moments that are too large, or that the real one lacks, and can choose the wrong order.", "r²SCAN's large moments on Mn made several metals' volumes over 5% too large in our tests."], "caution": "Some of these results are doubtful; see the notes after them.", "values": {"curie_temperature_K": 586, "mean_field_temperature_K": 1110, "curie_weiss_temperature_K": -1200, "model_keeps_the_order": true, "magnon_bandwidth_meV": 318, "spin_wave_stiffness_meV_Å2": 860, "exchange_stiffness_pJ_per_m": 8.7, "mean_spins_with_what_they_induce_μB": {"Mn1": 2.98, "Mn2": 2.73}, "chief_couplings": [{"pair": "Mn1–Mn2", "distance_Å": 2.52, "neighbours": 4, "spins": "opposed", "J_meV": -92.4}, {"pair": "Mn1–Mn2", "distance_Å": 4.5, "neighbours": 4, "spins": "opposed", "J_meV": 5.3}, {"pair": "Mn1–Mn2", "distance_Å": 4.59, "neighbours": 4, "spins": "opposed", "J_meV": -20.5}, {"pair": "Mn2–Mn2", "distance_Å": 2.64, "neighbours": 2, "spins": "parallel", "J_meV": -3.4}, {"pair": "Mn2–Mn2", "distance_Å": 4.28, "neighbours": 2, "spins": "parallel", "J_meV": 11.4}, {"pair": "Mn2–Mn2", "distance_Å": 4.54, "neighbours": 2, "spins": "parallel", "J_meV": -10.5}, {"pair": "Mn2–Mn2", "distance_Å": 5.25, "neighbours": 2, "spins": "parallel", "J_meV": -8.3}, {"pair": "Mn2–Mn2", "distance_Å": 5.25, "neighbours": 2, "spins": "parallel", "J_meV": -3.3}, {"pair": "Mn1–Mn1", "distance_Å": 5.22, "neighbours": 2, "spins": "parallel", "J_meV": 11.4}]}, "structure": {"cell": {"a": 8.57, "b": 5.281, "c": 5.224, "beta": 124.06}, "sites": [["Sc", "4i", 0.3722, 0, 0.6222], ["Mn", "2a", 0, 0, 0], ["Mn", "4e", 0.25, 0.25, 0], ["Ru", "2c", 0, 0, 0.5]], "relaxed_in": "r²SCAN", "starting_structure": "a calculated one from the Alexandria database"}, "ground_state": {"method": "r²SCAN", "program": "dft", "energy_above_hull_meV_per_atom": null, "magnetic_order": "ferrimagnetic"}, "notes_on_the_results": {"notes": ["In this calculation it is a metal. The moment on Sc (0.27 μB) counts as induced, and not as a spin. Induced moments are by Hirshfeld's partitioning.", "All of one atom's couplings add up to: Mn1 +431, Mn2 +177 meV. In such a sum each counts as positive where it favours this order. The model fades them out between 12 and 24 Å, and each sum is of the faded ones, though the chief couplings are given whole. In the model, parallel spins lie 283 meV per spin above this order, with the structure held.", "In the model this order is stable against every small turn, so no spiral, canting or other order lies lower.", "Couplings that oppose this order cancel 39% of those that favour it. The Monte Carlo's figure is sensitive to errors in that share. In a ferrimagnet the Curie–Weiss temperature describes only the susceptibility far above the transition, and says little about the transition itself.", "The magnons are from linear spin-wave theory without anisotropy. Their stiffness is the geometric mean of three principal values that run from 610 to 1600 meV Å². The higher magnons would be broadened by the electrons' spin flips.", "The response is on a k-mesh of 945 points, with a smearing of 0.1 eV.", "A metal's distant couplings converge slowly. In our test on 142 metals of up to 16 atoms, by the force theorem, a k-mesh 1.5 times as fine, with the couplings faded out by 36 Å, changed the mean-field temperature by a median 1%. It changed those stiffnesses and magnon speeds that we would give as values by a median 3%, and one in ten by over 14%, and it reversed the order's stability against small turns in 9 of the metals.", "The remaining notes are on the crystal's structure and ground state.", "The energy above the hull isn't given, since it didn't pass our checks."]}, "run_times": {"this_property": ["r²SCAN single point (6 atoms, 144 k-points, spin-polarised, light settings): 10 s on 4 vCPUs (AMD EPYC).", "r²SCAN single point with exchange couplings (6 atoms, 945 k-points, spin-polarised): 29 min on 8 vCPUs (Intel Xeon).", "UppASD, classical Heisenberg Monte Carlo temperature scan with the model's ground state and spin waves (3 spins and 2,660 couplings per cell, supercells of some thousands of spins): 6.9 min on 4 vCPUs (Intel Xeon).", "Together these used 4.4 vCPU-hours."]}}